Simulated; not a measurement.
{"series": "Zn in place of Ge at the dislocations of Ge", "what_changes": "the dislocation", "about": "These values are gathered from the members' own records, and the series may have further members that aren't given here. A pair of members is compared in the methods that have both. The methods disagree on it if two put it in opposite orders, each by more than any stated margin, and it's otherwise too close to tell if one is within that margin. Signs are counted likewise. A percentage is null where the mean size is within the margin. Agreement between methods doesn't show that they're right.", "quantities": [{"quantity": "the binding energy at the best place found, with the Fermi level at mid-gap unless a note says otherwise, in eV (positive for attraction)", "methods_and_checks": ["Plane-wave PAW DFT, on periodic arrays of dislocations 1 to 4 nm apart. r²SCAN relaxed the structures, and the other methods are single points. This kind of calculation missed its small check against measurements. In Si, r²SCAN binds neutral O 44% and neutral B 90% more strongly than measured, and neutral Au 53% more weakly, though measurements average over sites. A weaker check of sites, mostly against images of nitride alloys, passed with 9 of 10: in eight cases in GaN, AlN and diamond (four from one experiment) r²SCAN puts the solute on the observed side of the core, as its size alone would, and in GaN it picks the dislocation that gathers more Al, but not the one that gathers more Mg. Binding energies in other hosts, and the charge levels, are unchecked."], "members": [{"member": "30° Shockley partial", "note": "Its charge is −2 at the core and −2 in the perfect crystal. Its record lists doubts.", "r²SCAN": 0.35, "HSE06": 0.41, "dielectric-dependent r²SCAN hybrid": 0.37}, {"member": "90° Shockley partial (double period)", "note": "Its charge is −2 at the core and −2 in the perfect crystal. Its record lists doubts.", "r²SCAN": 0.49, "HSE06": 0.56, "dielectric-dependent r²SCAN hybrid": 0.52}, {"member": "90° Shockley partial (single period)", "note": "Its charge is −2 at the core and −2 in the perfect crystal. Its record lists doubts.", "r²SCAN": 0.46, "HSE06": 0.52, "dielectric-dependent r²SCAN hybrid": 0.48}, {"member": "Lomer edge dislocation", "note": "Its charge is −2 at the core and −2 in the perfect crystal. Its Fermi level is 12% of the way up the gap. In r²SCAN the clean cell would itself take up charge at that Fermi level, so the neutral line isn't the true reference there. Its record lists other doubts.", "r²SCAN": 0.96, "HSE06": 1.11, "dielectric-dependent r²SCAN hybrid": 1.01}, {"member": "perfect screw dislocation (glide set)", "note": "Its charge is −2 at the core and −2 in the perfect crystal. Its Fermi level is 48% of the way up the gap. In r²SCAN the clean cell would itself take up charge at that Fermi level, so the neutral line isn't the true reference there. Its record lists other doubts.", "r²SCAN": 0.39, "HSE06": 0.4, "dielectric-dependent r²SCAN hybrid": 0.39}], "agreement": {"margin": 0.03, "all methods": {"on_each_member's_sign": {"agree": 5, "disagree": 0}, "on_each_pair's_order": {"agree": 8, "disagree": 0, "too_close_to_tell": 2}}, "HSE06 against r²SCAN": {"on_each_member's_sign": {"agree": 5, "disagree": 0}, "on_each_pair's_order": {"agree": 8, "disagree": 0, "too_close_to_tell": 2}, "mean_difference": 0.07, "mean_absolute_difference_as_percent_of_the_mean_size": 13.2, "mean_absolute_difference_in_changes_between_members_as_percent_of_their_mean_size": 22.0}, "dielectric-dependent r²SCAN hybrid against r²SCAN": {"on_each_member's_sign": {"agree": 5, "disagree": 0}, "on_each_pair's_order": {"agree": 8, "disagree": 0, "too_close_to_tell": 2}, "mean_difference": 0.024, "mean_absolute_difference_as_percent_of_the_mean_size": 4.5, "mean_absolute_difference_in_changes_between_members_as_percent_of_their_mean_size": 8.3}}}]}